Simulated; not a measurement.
{"material": "amorphous Ta₇₆Si₂₄ oxide", "nominal_atomic_percent": {"O": 70.41, "Si": 7.1, "Ta": 22.49}, "how_its_cells_were_made": "The learned potential PET-MAD-S 1.6 cooled 6 melts of about 98 atoms (starting temperature 4100 to 4300 K) at 90 to 95 K/ps, with its pressure corrected to DFT's, to 45% of their starting temperature, and then to 300 K in a few ps. VASP, in r²SCAN+rVV10 without spin, then relaxed each glass's atoms and volume at 0 K. Springs kept the hot anions from pairing. So fast a quench leaves more disorder than a real glass has, and the composition may really crystallise or unmix.", "cell": "Number 6 of 6. One cell's values scatter about the glass's.", "atoms_in_the_cell": {"O": 69, "Si": 7, "Ta": 22}, "structure": {"method": "A learned potential's quench, last relaxed in r²SCAN+rVV10 by our DFT code.", "cubic_cell_side_angstrom": 11.106, "positions_angstrom": {"O": [[3.92, 9.82, 8.88], [11.08, 5.46, 8.86], [2.2, 7.01, 8.58], [6.19, 3.34, 8.05], [3.13, 3.15, 1.43], [2.2, 2.17, 10.11], [8.91, 5.36, 7.65], [3.95, 5.15, 8.77], [8.27, 4.87, 5.22], [2.7, 8.26, 10.96], [2.94, 0.59, 0.92], [9.37, 10.57, 10.22], [5.85, 0.7, 2.03], [2.37, 0.76, 4.29], [0.69, 10.06, 0.15], [10.63, 8.55, 9.41], [0.07, 4.74, 5.77], [4.92, 5.49, 0.85], [5.02, 7.53, 10.44], [8.14, 7.57, 5.37], [9.56, 4.2, 1.35], [8.26, 10.6, 1.53], [2.63, 3.13, 5.01], [4.63, 2.27, 3.54], [0.57, 1.6, 6.57], [6.78, 2.68, 5.25], [5.27, 2.98, 11.02], [4.6, 4.89, 3.37], [7.11, 0.0, 4.01], [4.46, 9.39, 1.22], [8.81, 2.95, 7.42], [5.56, 7.36, 5.22], [4.76, 7.43, 2.79], [4.91, 7.37, 7.77], [0.5, 0.01, 8.9], [7.98, 7.79, 8.16], [2.21, 5.71, 4.22], [7.02, 8.67, 2.98], [8.58, 1.87, 3.07], [4.43, 10.18, 3.88], [1.75, 4.88, 10.9], [2.93, 0.97, 7.89], [5.57, 0.94, 8.61], [9.66, 9.09, 3.35], [2.89, 7.92, 4.7], [2.49, 6.47, 1.66], [4.5, 1.22, 5.86], [9.57, 0.28, 5.16], [3.3, 9.94, 6.35], [10.69, 0.5, 2.86], [0.8, 2.16, 1.19], [9.47, 1.61, 0.62], [6.63, 3.33, 2.25], [8.51, 6.65, 1.75], [7.21, 0.86, 10.6], [1.81, 3.64, 7.94], [0.79, 10.1, 5.1], [2.03, 9.5, 2.64], [10.79, 2.7, 9.23], [8.02, 3.35, 9.96], [10.08, 6.51, 3.98], [11.01, 6.35, 0.93], [0.88, 4.45, 2.42], [3.97, 5.47, 6.13], [11.09, 2.64, 3.94], [6.37, 5.61, 7.08], [10.4, 7.3, 6.95], [6.03, 9.66, 6.87], [9.11, 5.82, 10.31]], "Si": [[3.57, 1.83, 4.68], [2.3, 2.05, 0.59], [8.56, 0.35, 0.18], [1.26, 5.52, 1.24], [10.87, 10.1, 9.91], [9.49, 5.74, 0.81], [4.78, 5.69, 7.5]], "Ta": [[8.98, 10.91, 3.36], [1.24, 4.21, 4.37], [2.61, 9.73, 4.65], [0.25, 0.81, 4.92], [4.5, 0.01, 7.38], [9.66, 7.1, 8.66], [6.36, 2.32, 9.72], [10.29, 2.54, 2.03], [2.4, 9.91, 0.94], [7.36, 3.84, 6.62], [1.91, 5.13, 9.02], [9.73, 5.96, 5.72], [8.55, 7.64, 3.41], [5.68, 10.05, 2.58], [9.49, 3.94, 8.97], [4.07, 6.41, 4.42], [4.86, 3.85, 1.78], [1.32, 1.73, 8.42], [6.61, 7.93, 6.69], [4.15, 7.22, 1.06], [3.7, 8.06, 9.21], [6.64, 1.88, 3.49]]}}, "density": {"method": "The volume that VASP's r²SCAN+rVV10 gave after the learned potential's quench.", "known_error": "It was 4% from the measured density (root mean square) in 45 oxide glasses and dense films.", "g_per_cm3": 6.4}, "thermal_conductivity": {"method": "Calculated by the harmonic theory of Allen and Feldman, in r²SCAN+rVV10 without spin, by our plane-wave PAW DFT code. That relaxed the cell's atoms again at its volume, to 0.003 eV/Å, and found its force constants by perturbation theory, at 500 eV and Γ. They were interpolated to 4×4×4 wavevectors, with the long-ranged forces of the Born charges. A mode's diffusivity sums its couplings to the others by the heat flux, and we gave that sum's delta function a Gaussian's standard deviation of 1.2 meV, which is four spacings of the lower half of the modes. The modes have Bose–Einstein statistics, and the structure is frozen at every temperature. Anharmonicity, the long free paths of sound waves, any electrons' heat and a film's interfaces are left out.", "known_error": "It usually reads low, and it failed its check on films. For about 55 bulk oxide glasses at room temperature, it gave a median 0.8 of the measured value, and 0.65 to 1.1 for eight in ten. About a quarter of those were measured as diffusivities, which we multiplied by our own heat capacities. For 19 oxide and nitride films the median was 0.8 too, but that range was 0.5 to 1.6, and it predicted the changes between one laboratory's films no better than assuming none. In–Zn and In–Ga–Zn oxides read 0.45 to 0.75, and no oxide of Hf or Zr could be checked. Other temperatures are nearly unchecked, and the cold values can be much lower still, as Si₃N₄'s was at 100 K.", "at_300_k_w_per_m_k": 0.634, "along_x_y_and_z_at_300_k_w_per_m_k": [0.623, 0.674, 0.604], "by_temperature_w_per_m_k": {"100 K": 0.334, "150 K": 0.447, "200 K": 0.527, "250 K": 0.588, "300 K": 0.634, "400 K": 0.697, "500 K": 0.735, "600 K": 0.76}}, "dielectric_response": {"method": "Perturbation theory in r²SCAN+rVV10 by our DFT code, on a shifted 2×2×2 mesh, with the ions' part from the harmonic modes at Γ. One soft mode can dominate that part in a cell.", "known_error": "These weren't themselves checked against measurements. In 356 oxide cells both constants were a median 2% above those of a method in VASP, whose static constant erred by about 25% against measured oxides. That one was 1.6 to 1.8 times too high for five of nine films with much La or Zr, and only 0.4 to 0.6 of the four highest measured constants, those of Nb₂O₅, SrTa₂O₆, LaLuO₃ and a bismuth borate.", "electronic_dielectric_constant": 3.79, "static_dielectric_constant": 15.7, "mean_born_charges_e": {"O": -2.33, "Si": 4.0, "Ta": 6.03}}, "run_times": ["r²SCAN+rVV10 relaxation, perturbation theory with a field and Allen–Feldman sums in our DFT code (98 atoms): 476 s on 16 vCPUs (AMD EPYC)."]}